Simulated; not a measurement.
{"formula": "CsTcH2Br8", "space_group": "P-1", "property": "effective masses", "method": {"name": "r²SCAN+rVV10 without spin–orbit coupling or phonons, as the bare bands' conductivity masses, averaged over each edge's carriers at 300 K", "program": "The DFT code and BoltzTraP2 26.3.1", "known_error": "We have no test on magnets or on bands as narrow as its holes', whose masses depend strongly on the functional, and whose real carriers often hop as small polarons."}, "notes": ["A carrier's mass is the harmonic mean over directions.", "The distance to the next band is the least at one k-point, among the states within 0.1 eV of the edge.", "The moments are held in their order, which a real crystal may have lost at 300 K. Another order, even of nearly the same energy, can halve or double a heavy mass.", "The remaining notes are on the crystal's structure and ground state.", "Without a U, the gap in r²SCAN+rVV10 of a compound with moments on an open d shell can be several times too narrow.", "r²SCAN+rVV10 can choose the wrong magnetic order, or give one to a crystal that really has none."], "caution": "Some of these results are doubtful; see the notes after them.", "values": {"electron_mass_mₑ": 2.1, "electron_masses_by_direction_mₑ": {"at 3° from a": 0.79, "at 17° from the normal to the ab plane": 10, "at 17° from the normal to the ac plane": 29}, "electron_density_of_states_mass_mₑ": 3.4, "effective_density_of_conduction_states_at_300_K_per_cm3": 1.6e+20, "distance_to_the_next_conduction_band_of_its_spin_eV": 1.16, "hole_mass_mₑ": 4.1, "hole_masses_by_direction_mₑ": {"at 8° from a": 2.0, "at 4° from [1−1−1]": 5.1, "at 24° from [01−1]": 22}, "hole_density_of_states_mass_mₑ": 4.7, "effective_density_of_valence_states_at_300_K_per_cm3": 2.5e+20, "distance_to_the_next_valence_band_of_its_spin_eV": 0.06}, "structure": {"cell": {"a": 6.408, "b": 6.605, "c": 9.385, "alpha": 82.4, "beta": 74.78, "gamma": 61.39}, "sites": [["Cs", "1a", 0, 0, 0], ["Tc", "1f", 0.5, 0, 0.5], ["H", "2i", 0.3933, 0.3263, 0.1489], ["Br", "2i", 0.1616, 0.3008, 0.6745], ["Br", "2i", 0.1977, 1.0017, 0.3772], ["Br", "2i", 0.33, 0.333, 0.0064], ["Br", "2i", 0.4646, 0.682, 0.6688]], "relaxed_in": "r²SCAN+rVV10", "starting_structure": "a calculated one from the Alexandria database"}, "ground_state": {"method": "r²SCAN+rVV10", "program": "dft", "energy_above_hull_meV_per_atom": 58, "magnetic_order": "antiferromagnetic"}, "notes_on_the_results": {"notes": ["The gap of these bands, 0.17 eV, is well under HSE06's, 0.98, so their edges may be other states than the real ones, or have other shapes.", "The magnetic cell is twice as large as the crystal's primitive cell. That folds the bands, so the next band can be the same one, brought from another wavevector."]}, "run_times": {"this_property": ["r²SCAN+rVV10 single point with band energies, 5 runs (24 atoms, 144 k-points, spin-polarised): from 84 s (bands at 50 k-points) to 2.9 min (bands at 320 k-points) on 16 vCPUs (Intel Xeon), summing to 11 min.", "BoltzTraP2, band interpolation and Boltzmann transport (24 atoms, 16 bands, 577 irreducible k-points): 9 s on 4 vCPUs (Intel Xeon).", "Together these used 2.8 vCPU-hours."]}}